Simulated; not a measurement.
{"formula": "RhIrO4", "space_group": "I4_1md", "property": "band gap", "method": {"name": "HSE06, without phonons or spin–orbit coupling", "program": "dft", "known_error": "In our tests HSE06 closed several narrow gaps, of up to 0.3 eV, and an optical one of 0.75 eV. A zero can also be false where the real crystal has a lower symmetry."}, "notes": ["The calculation keeps the crystal's symmetry, so it could miss a gap that needs orbitals or charges to order, or atoms to pair."], "values": {"band_gap_eV": 0.0, "band_gap_with_spin_orbit_eV": null}, "structure": {"cell": {"a": 6.35, "c": 6.245}, "sites": [["Rh", "4a", 0, 0, 0], ["Ir", "4a", 0, 0, 0.498], ["O", "8b", 0, 0.1911, 0.2505], ["O", "8b", 0, 0.1942, 0.7473]], "relaxed_in": "r²SCAN", "starting_structure": "a calculated one from the Open Quantum Materials Database"}, "ground_state": {"method": "r²SCAN", "program": "dft", "energy_above_hull_meV_per_atom": 6, "band_gap_eV": 0.0, "band_gap_with_spin_orbit_eV": 0.0, "magnetic_order": "none"}, "notes_on_the_results": {"notes": ["HSE06 with spin–orbit coupling wasn't run, since so plain a metal would have no gap with it either.", "The remaining notes are on the crystal's structure and ground state.", "The crystal lies 6 meV per atom above another structure of this formula, one from OQMD in space group Cmmm."]}, "run_times": {"this_property": ["HSE06 single point with band energies (12 atoms, 5×5×5 k-mesh, bands at 9 k-points): 33 s on 16 vCPUs (AMD EPYC).", "HSE06 single point (12 atoms, 5×5×5 k-mesh): 22 s on 16 vCPUs (Intel Xeon).", "Together these used 15 vCPU-minutes."]}}